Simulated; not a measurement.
{"formula": "Li6WO6", "space_group": "R-3", "property": "band gap", "method": {"name": "HSE06, without phonons or spin–orbit coupling, but for the values that name the coupling", "program": "dft"}, "notes": ["HSE06's band edges were sought on its k-mesh, at points where the ground state's bands lie at or near their edges, and where its own levels pointed to a narrower gap. So a place that symmetry doesn't fix is usually taken from those bands, and is only rough.", "The change that spin–orbit coupling makes to the gap is from HSE06 made self-consistent with it.", "Coordinates of k are in the reciprocal axes of the conventional cell."], "values": {"band_gap_eV": 4.96, "gap_type": "indirect", "valence_top_at": "near k = (0.71, −0.08, 0.17)", "conduction_bottom_at": "zone-boundary point k = (0.5, 0.5, 0)", "least_direct_gap_eV": 5.03, "least_direct_gap_at": "near k = (0.4, 0.56, 0.03)", "band_gap_with_spin_orbit_eV": 4.89, "least_direct_gap_with_spin_orbit_eV": 4.96}, "structure": {"cell": {"a": 7.805, "c": 6.94}, "sites": [["Li", "18f", 0.0301, 0.2659, 0.6742], ["W", "3a", 0, 0, 0], ["O", "18f", 0.0601, 0.2256, 0.1594]], "relaxed_in": "r²SCAN", "starting_structure": "a calculated one from the Open Quantum Materials Database"}, "ground_state": {"method": "r²SCAN", "program": "dft", "energy_above_hull_meV_per_atom": 0, "band_gap_eV": 3.88, "band_gap_with_spin_orbit_eV": 3.81, "magnetic_order": "none"}, "notes_on_the_results": {"on_the_method": {"known_error": "In our tests on 35 oxides of early transition metals to which it gave over 4 eV, HSE06's gap was always wider than the measured one, mostly an edge of absorption, by 1.0 eV on average."}}, "run_times": {"this_property": ["HSE06 single point with band energies, 2 runs (13 atoms, 54 k-points): 11 s (bands at 5 k-points) and 15 s (bands at 3 k-points) on 16 vCPUs (Intel Xeon).", "HSE06+SOC single point with band energies (13 atoms, 54 k-points, bands at 3 k-points): 2.2 min on 16 vCPUs (Intel Xeon).", "Together these used 42 vCPU-minutes."]}}